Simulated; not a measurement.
{"formula": "BaPd2As2", "space_group": "I4/mmm", "property": "the elastic constants, and the bulk, shear and Young's moduli, in a hybrid", "method": {"name": "small strains in a hybrid, starting from the crystal as relaxed in r²SCAN0", "program": "dft", "run_in": "r²SCAN0", "as_run": ["There are no elastic constants in r²SCAN0. A strained cell's energy doesn't fit a stress that is linear in the strain, as happens near an instability. That was in r²SCAN at r²SCAN0's lattice, where the cells are first relaxed, so none was run in r²SCAN0."], "in_general": "The crystal is strained slightly along each independent direction, in the hybrid that relaxed it and its own magnetic order. Each cell's atoms are relaxed on a coarse k-mesh, and r²SCAN's change of stress on a fine one corrects for that, except in a magnetic or correlated insulator, or where a strain nearly closes r²SCAN's gap. The moduli are Hill's means at 0 K. The DFT code relaxes the crystal and each strained cell's atoms, and gives the stresses. Our own scripts combine them and fit the constants."}, "values": {"bulk_modulus_in_GPa": null, "shear_modulus_in_GPa": null, "Young's_modulus_in_GPa": null}, "structure": {"cell": {"a": 4.498, "c": 10.27}, "sites": [["Ba", "2a", 0, 0, 0], ["Pd", "4d", 0, 0.5, 0.25], ["As", "4e", 0, 0, 0.3725]], "relaxed_in": "r²SCAN0", "starting_structure": "a calculated one from the Materials Project"}, "notes_on_the_results": {"notes": ["There are no elastic constants in r²SCAN0. A strained cell's energy doesn't fit a stress that is linear in the strain, as happens near an instability. That was in r²SCAN at r²SCAN0's lattice, where the cells are first relaxed, so none was run in r²SCAN0."]}, "run_times": {"this_calculation": ["r²SCAN relaxation in a fixed cell for the elastic constants, 5 runs (5 atoms, 15×15×15 k-mesh): from 31 s (3 steps) to 2.9 min (9 steps) on 16 vCPUs (AMD EPYC), summing to 7.3 min."]}}